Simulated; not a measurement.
{"formula": "Y3Au2Ga3", "space_group": "Cmcm", "property": "Bader charges", "method": {"name": "r²SCAN, with Bader's analysis of the density", "program": "our DFT code", "known_error": "In our tests on over 100 crystals, our DFT code's and VASP's mean charges of an element differed by 0.01 e in the median, and by about 0.3 e at most, in perchlorates, where our DFT code's match a calculation with all the electrons."}, "notes": ["Sites are numbered by element in the order of the structure's list, and are given only where an element's atoms differ by 0.05 e or more.", "A Bader charge is not an oxidation state: in a salt it's usually smaller, and in an alloy it also counts how the atoms share the space.", "Our own script averages the atoms' charges, and gives any maximum of the density on a bond between two like atoms of a non-metal or metalloid to those atoms.", "Electrons between the atoms, as in an electride, count as an atom's unless the density has a maximum there.", "The values leave out spin–orbit coupling."], "values": {"mean_charges_e": {"Y": 1.69, "Au": -1.61, "Ga": -0.62}, "charges_of_unlike_sites_e": {"Ga1": -1.21, "Ga2": -0.32}, "mean_basin_volumes_Å3": {"Y": 16.4, "Au": 27.9, "Ga": 22.1}}, "structure": {"cell": {"a": 4.409, "b": 10.595, "c": 14.665}, "sites": [["Y", "4c", 0, 0.136, 0.25], ["Y", "8f", 0, 0.4067, 0.1089], ["Au", "8f", 0, 0.3023, 0.6046], ["Ga", "4c", 0, 0.8492, 0.25], ["Ga", "8f", 0, 0.1118, 0.0359]], "relaxed_in": "r²SCAN", "starting_structure": "a calculated one from the Alexandria database"}, "ground_state": {"method": "r²SCAN", "program": "our DFT code", "energy_above_hull_meV_per_atom": 20, "magnetic_order": "none"}, "run_times": {"this_property": ["Our DFT code, r²SCAN single point with Bader charges (16 atoms, 288 k-points): 23 s on 16 vCPUs (AMD EPYC)."]}}